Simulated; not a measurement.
{"material": "amorphous Al₆₉Ba₁₇Hf₁₄ oxide", "nominal_atomic_percent": {"Al": 27.77, "Ba": 6.84, "Hf": 5.63, "O": 59.76}, "how_its_cells_were_made": "The learned potential PET-MAD-S 1.6 cooled 6 melts of about 101 atoms (starting temperature 3300 to 3700 K) at 72 to 82 K/ps, with its pressure corrected to DFT's, to 45% of their starting temperature, and then to 300 K in a few ps. VASP, in r²SCAN+rVV10 without spin, then relaxed each glass's atoms and volume at 0 K. Springs kept the hot anions from pairing. So fast a quench leaves more disorder than a real glass has, and the composition may really crystallise or unmix.", "cell": "Number 3 of 6. One cell's values scatter about the glass's.", "atoms_in_the_cell": {"Al": 28, "Ba": 7, "Hf": 6, "O": 61}, "structure": {"method": "A learned potential's quench, last relaxed in r²SCAN+rVV10 by our DFT code.", "cubic_cell_side_angstrom": 11.078, "positions_angstrom": {"Al": [[6.66, 7.07, 0.26], [4.88, 9.12, 2.39], [6.28, 5.27, 5.73], [4.01, 4.67, 7.87], [2.15, 3.31, 5.97], [1.1, 5.72, 11.06], [7.8, 1.38, 8.72], [6.44, 0.39, 4.08], [10.8, 3.71, 4.12], [9.26, 5.02, 7.46], [4.91, 3.0, 3.95], [10.32, 9.8, 6.21], [0.4, 3.97, 9.27], [2.41, 9.25, 6.58], [11.07, 6.29, 2.69], [9.47, 5.89, 10.6], [2.33, 7.91, 1.4], [4.6, 1.03, 1.45], [3.54, 3.48, 1.28], [7.82, 2.98, 5.6], [5.16, 8.52, 5.4], [0.52, 6.06, 5.73], [1.83, 9.34, 9.8], [10.36, 10.44, 8.97], [4.24, 5.41, 10.35], [2.13, 6.75, 8.3], [5.34, 2.5, 9.75], [10.6, 8.63, 0.68]], "Ba": [[2.42, 0.61, 4.06], [7.21, 3.65, 1.24], [7.73, 7.86, 7.72], [0.57, 1.18, 0.75], [3.34, 6.01, 4.21], [7.85, 7.73, 3.35], [5.05, 9.67, 10.19]], "Hf": [[10.32, 1.73, 7.14], [7.93, 10.9, 1.29], [2.29, 1.27, 8.32], [9.58, 1.13, 3.76], [0.11, 8.93, 3.72], [5.23, 0.08, 7.23]], "O": [[2.01, 8.54, 8.2], [5.62, 9.24, 6.9], [5.43, 5.84, 0.4], [4.9, 4.12, 9.28], [9.0, 1.43, 1.7], [7.07, 2.47, 9.85], [0.16, 9.67, 10.29], [10.05, 6.14, 6.41], [3.65, 7.88, 2.5], [6.75, 0.01, 8.52], [4.46, 4.1, 2.63], [3.16, 10.84, 6.95], [0.49, 0.18, 7.96], [0.94, 9.52, 5.61], [4.42, 1.46, 8.64], [2.89, 1.9, 1.75], [9.45, 0.88, 9.07], [10.79, 7.05, 10.95], [1.19, 5.6, 9.25], [7.81, 10.58, 3.21], [3.44, 8.41, 5.47], [10.14, 7.75, 2.35], [1.18, 1.92, 6.4], [9.6, 8.83, 4.91], [2.81, 4.7, 0.16], [3.99, 10.46, 1.71], [5.63, 0.88, 5.57], [2.54, 10.92, 9.78], [7.76, 4.69, 6.51], [7.7, 1.68, 4.35], [3.41, 2.88, 4.86], [3.7, 6.19, 8.83], [6.63, 7.87, 9.83], [8.9, 5.76, 8.99], [6.17, 0.39, 0.67], [2.74, 3.51, 7.6], [2.57, 8.04, 10.76], [9.75, 9.35, 7.78], [8.17, 2.1, 7.14], [4.74, 5.08, 6.41], [8.15, 6.14, 0.67], [5.33, 1.47, 3.07], [10.14, 4.91, 3.07], [10.4, 3.7, 7.9], [10.74, 4.51, 10.86], [9.1, 9.54, 0.56], [1.94, 6.32, 6.65], [1.04, 9.04, 1.72], [1.03, 4.42, 5.1], [6.12, 6.98, 5.18], [1.15, 2.42, 9.53], [0.16, 2.25, 3.31], [10.85, 10.77, 3.15], [1.44, 6.29, 1.66], [9.64, 2.98, 5.23], [9.89, 0.35, 5.71], [6.36, 3.84, 4.64], [0.76, 6.93, 4.18], [5.55, 9.6, 4.0], [6.23, 8.45, 1.43], [4.8, 2.55, 0.36]]}}, "density": {"method": "The volume that VASP's r²SCAN+rVV10 gave after the learned potential's quench.", "known_error": "It was 4% from the measured density (root mean square) in 45 oxide glasses and dense films.", "g_per_cm3": 4.6}, "thermal_conductivity": {"method": "Calculated by the harmonic theory of Allen and Feldman, in r²SCAN+rVV10 without spin, by our plane-wave PAW DFT code. That relaxed the cell's atoms again at its volume, to 0.003 eV/Å, and found its force constants by perturbation theory, at 500 eV and Γ. They were interpolated to 4×4×4 wavevectors, with the long-ranged forces of the Born charges. A mode's diffusivity sums its couplings to the others by the heat flux, and we gave that sum's delta function a Gaussian's standard deviation of 1.3 meV, which is four spacings of the lower half of the modes. The modes have Bose–Einstein statistics, and the structure is frozen at every temperature. Anharmonicity, the long free paths of sound waves, any electrons' heat and a film's interfaces are left out.", "known_error": "It usually reads low, and it failed its check on films. For about 55 bulk oxide glasses at room temperature, it gave a median 0.8 of the measured value, and 0.65 to 1.1 for eight in ten. About a quarter of those were measured as diffusivities, which we multiplied by our own heat capacities. For 19 oxide and nitride films the median was 0.8 too, but that range was 0.5 to 1.6, and it predicted the changes between one laboratory's films no better than assuming none. In–Zn and In–Ga–Zn oxides read 0.45 to 0.75, and no oxide of Hf or Zr could be checked. Other temperatures are nearly unchecked, and the cold values can be much lower still, as Si₃N₄'s was at 100 K.", "at_300_k_w_per_m_k": 0.801, "along_x_y_and_z_at_300_k_w_per_m_k": [0.809, 0.804, 0.79], "by_temperature_w_per_m_k": {"100 K": 0.357, "150 K": 0.52, "200 K": 0.642, "250 K": 0.734, "300 K": 0.801, "400 K": 0.889, "500 K": 0.941, "600 K": 0.973}}, "dielectric_response": {"method": "Perturbation theory in r²SCAN+rVV10 by our DFT code, on a shifted 2×2×2 mesh, with the ions' part from the harmonic modes at Γ. One soft mode can dominate that part in a cell.", "known_error": "These weren't themselves checked against measurements. In 356 oxide cells both constants were a median 2% above those of a method in VASP, whose static constant erred by about 25% against measured oxides. That one was 1.6 to 1.8 times too high for five of nine films with much La or Zr, and only 0.4 to 0.6 of the four highest measured constants, those of Nb₂O₅, SrTa₂O₆, LaLuO₃ and a bismuth borate.", "electronic_dielectric_constant": 3.04, "static_dielectric_constant": 10.2, "mean_born_charges_e": {"Al": 2.68, "Ba": 2.68, "Hf": 4.23, "O": -1.95}}, "run_times": ["r²SCAN+rVV10 relaxation, perturbation theory with a field and Allen–Feldman sums in our DFT code (102 atoms): 473 s on 16 vCPUs (AMD EPYC)."]}